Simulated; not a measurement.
{"formula": "Y6GaSb2", "space_group": "P-62m", "property": "Bader charges", "method": {"name": "r²SCAN+rVV10, with Bader's analysis of the density", "program": "our DFT code", "known_error": "In our tests on over 100 crystals, our DFT code's and VASP's mean charges of an element differed by 0.01 e in the median, and by about 0.3 e at most, in perchlorates, where our DFT code's match a calculation with all the electrons."}, "notes": ["Sites are numbered by element in the order of the structure's list, and are given only where an element's atoms differ by 0.05 e or more.", "A Bader charge is not an oxidation state: in a salt it's usually smaller, and in an alloy it also counts how the atoms share the space.", "Our own script averages the atoms' charges, and gives any maximum of the density on a bond between two like atoms of a non-metal or metalloid to those atoms.", "Electrons between the atoms, as in an electride, count as an atom's unless the density has a maximum there.", "The values leave out spin–orbit coupling.", "The remaining notes are on the crystal's structure and ground state.", "r²SCAN+rVV10 can give a metal moments that are too large, or that the real one lacks, and can choose the wrong order."], "structure": {"cell": {"a": 8.138, "c": 4.34}, "sites": [["Y", "3f", 0.408, 0, 0], ["Y", "3g", 0.7565, 0, 0.5], ["Ga", "1a", 0, 0, 0], ["Sb", "2d", "1/3", "2/3", 0.5]], "relaxed_in": "r²SCAN+rVV10", "starting_structure": "a calculated one from the Alexandria database"}, "values": {"mean_charges_e": {"Y": 1.21, "Ga": -2.73, "Sb": -2.26}, "charges_of_unlike_sites_e": {"Y1": 1.23, "Y2": 1.18}, "mean_basin_volumes_Å3": {"Y": 20.8, "Ga": 37.6, "Sb": 43.3}}, "ground_state": {"method": "r²SCAN+rVV10", "program": "our DFT code", "energy_above_hull_meV_per_atom": 0, "magnetic_order": "ferromagnetic"}, "run_times": {"this_property": ["Our DFT code, r²SCAN+rVV10 single point with Bader charges (9 atoms, 432 k-points, spin-polarised): 51 s on 16 vCPUs (AMD EPYC)."]}}